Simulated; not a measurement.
{"formula": "La2Pt3Al4Ge", "space_group": "P-4m2", "property": "electric field gradients and quadrupole couplings", "method": {"name": "r²SCAN", "program": "dft", "known_error": "These runs use's own PAW data, which differ from the ground state's."}, "notes": ["The gradients are for atoms at rest. Vzz is the tensor's principal value of largest size. A coupling is the size of eQVzz/h, for the isotope's tabulated quadrupole moment Q (Stone, IAEA, INDC(NDS)-0833, 2021). A site's number counts its element's sites in the structure's order.", "Spin–orbit coupling is left out, which can move the gradients at and beside Pt. In our tests it moved some heavy elements' by next to nothing, and Bi's in Bi₂Se₃ by over half."], "caution": "Some of these results are doubtful; see the notes after them.", "structure": {"cell": {"a": 4.384, "c": 10.26}, "sites": [["La", "2g", 0, 0.5, 0.2475], ["Pt", "1a", 0, 0, 0], ["Pt", "2g", 0, 0.5, 0.6264], ["Al", "1c", 0.5, 0.5, 0.5], ["Al", "1d", 0, 0, 0.5], ["Al", "2g", 0, 0.5, 0.8661], ["Ge", "1b", 0.5, 0.5, 0]], "relaxed_in": "r²SCAN", "starting_structure": "a calculated one from the Alexandria database"}, "values": {"sites": {"La": {"Vzz_1e21_V_per_m2": 6.88, "asymmetry": 0.99, "isotope": "139La", "quadrupole_coupling_size_MHz": 34.3, "highest_NQR_line_MHz": 6.57}, "Pt1": {"Vzz_1e21_V_per_m2": -13.3, "asymmetry": 0.0, "Vzz_axis": "along c"}, "Pt2": {"Vzz_1e21_V_per_m2": -2.58, "asymmetry": 0.06, "Vzz_axis": "at right angles to c"}, "Al1": {"Vzz_1e21_V_per_m2": -0.04, "asymmetry": 0.0, "isotope": "27Al", "quadrupole_coupling_size_MHz": 0.143, "highest_NQR_line_MHz": 0.043}, "Al2": {"Vzz_1e21_V_per_m2": 0.4, "asymmetry": 0.0, "isotope": "27Al", "quadrupole_coupling_size_MHz": 1.41, "highest_NQR_line_MHz": 0.423}, "Al3": {"Vzz_1e21_V_per_m2": 1.98, "asymmetry": 0.16, "isotope": "27Al", "quadrupole_coupling_size_MHz": 7.04, "highest_NQR_line_MHz": 2.1}, "Ge": {"Vzz_1e21_V_per_m2": -14.7, "asymmetry": 0.0, "isotope": "73Ge", "quadrupole_coupling_size_MHz": 69.8, "highest_NQR_line_MHz": 11.6}}}, "ground_state": {"method": "r²SCAN", "program": "dft", "energy_above_hull_meV_per_atom": 66, "magnetic_order": "none"}, "notes_on_the_results": {"notes": ["At Pt2, a coarser mesh of k-points changes the gradient by 5%.", "By Löwdin's projections in the DFT code, Pt1's d orbitals hold 9.06 electrons, and dxy + dx²−y² − (dxz + dyz)/2 − dz² is +0.01, with z along the axis of Vzz; Pt2's d orbitals hold 9.04 electrons, and dxy + dx²−y² − (dxz + dyz)/2 − dz² is 0.00, with z along the axis of Vzz. These counts move charge from anions to cations, so they compare only between sites with like neighbours, and to about 0.03 electron. A positive imbalance makes Vzz more positive, but uneven p orbitals, which aren't counted, often outweigh it.", "The gradient at Pt1 and Pt2 is what is left of large parts that cancel.", "At La, Al1, Al2, Al3 and Ge, a coarser mesh of k-points may change the gradient by up to a quarter, or by 0.04 × 10²¹ V/m² where it is small.", "We haven't compared a gradient at Pt1 and Pt2 with measurement, so the known error doesn't cover it.", "Where the asymmetry is near 1, Vzz's sign and axis say little."]}, "run_times": {"this_property": ["r²SCAN single point with electric field gradients (10 atoms, 2,028 k-points): 3.9 min on 4 vCPUs (Intel Xeon).", "r²SCAN single point with electric field gradients on a coarser k-mesh as a check (10 atoms, 968 k-points): 60 s on 4 vCPUs (Intel Xeon).", "r²SCAN single point (10 atoms, 432 k-points): 28 s on 4 vCPUs (AMD EPYC).", "Together these used 22 vCPU-minutes."]}}